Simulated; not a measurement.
{"formula": "BaLa2PtO5", "space_group": "P4/mbm", "property": "point defect", "of": {"defect": "K on Ba's site"}, "method": {"name": "HSE06 supercell at one k-point, with the atoms held where r²SCAN left them after a search in PBEsol, and corrected for its size", "program": "VASP 6.6.1, with our DFT code for the band gap and the permittivities, and pydefect 0.10.1 for the correction", "known_error": "Only two deep acceptors' levels were checked, which were 0.06 and 0.13 eV deeper than measured."}, "notes": ["Charges from +1 to −1 were calculated, in a supercell of 72 atoms whose images lie 11.4 Å apart. There, at one mean-value k-point, away from Γ, VASP relaxed ten defect structures with PBEsol, and then, with r²SCAN, the best at each charge that the defect held. A relaxation stops, often at its first step in the second functional, once it is predicted to gain under 4 meV more in the first or 8 meV in the second, and that gain is counted. One that runs out of steps may have up to 50 meV left. The size correction (after Kumagai and Oba) uses a static permittivity of 27 to 31 by axis.", "Only the nearest neighbours are listed, so longer bonds may be left out.", "In such a compound of Pt, HSE06's gap may be too wide as well as too narrow, and the levels' depths err with it.", "The remaining notes are on the crystal's structure and ground state.", "In our tests on compounds of Rh, Ir, Pd, Pt or Au with oxygen or a halogen, the gap in r²SCAN was typically 30 to 50% narrower than HSE06's, which may itself be too wide.", "With spin–orbit coupling a gap in r²SCAN is usually too narrow, so it needn't be nearer the real one than the gap without."], "caution": "Some of these results are doubtful; see the notes after them.", "values": {"host_band_gap_eV": 3.67, "stable_charges": null, "transition_levels": [{"charges": "0/-1", "above_valence_band_eV": null, "below_conduction_band_eV": null}]}, "structure": {"cell": {"a": 6.908, "c": 5.945}, "sites": [["Ba", "2a", 0, 0, 0], ["La", "4h", 0.1753, 0.6753, 0.5], ["Pt", "2d", 0, 0.5, 0], ["O", "2b", 0, 0, 0.5], ["O", "8k", 0.3586, 0.8586, 0.2464]], "relaxed_in": "r²SCAN", "starting_structure": "a measured one from the Crystallography Open Database"}, "ground_state": {"method": "r²SCAN", "program": "our DFT code", "energy_above_hull_meV_per_atom": 0, "magnetic_order": "none"}, "notes_on_the_results": {"notes": ["VASP then ran HSE06 on two of the defect's structures and on the perfect cell, with the atoms held. Those are the states that were stable in r²SCAN or might become so, and the hybrid hasn't tested any other charge. The valence-band top is the perfect cell's highest level, moved by r²SCAN's step from its k-point to the true top, and the gap of 3.7 eV is HSE06's by our DFT code. These values leave out spin–orbit coupling, which narrows the ground state's gap by 0.14 eV.", "The study in r²SCAN has these doubts. A hole traps itself beside it by 0.51 eV, and in the perfect crystal by 0.37 eV, so the defect hardly binds it, and the energy and levels at a charge of 0 aren't counted. The hybrid ran only on its structures, so a level beside a charge of 0 isn't settled here either.", "As the Fermi level rises through the gap, the defect's charge seems to go from 0 to −1. (0/−1) isn't settled, and came out 0.34 eV above the valence-band top and 3.33 eV below the conduction-band bottom. No positive state was found to be stable in the gap (but no starting structure put a second hole into the first one's distortion).", "Counting from the valence-band top, the study from r²SCAN's energies, in the same gap, has (0/−1) at 0.51 eV. That study's energy at a charge of 0 isn't plain r²SCAN's, whose self-interaction tends to spread a carrier. The trapped hole's energy is taken from its orbital, as calculated in the same structure without that carrier. Not all of that study's levels are settled.", "At a charge of −1, it has 10 O at 3.01 to 3.12 Å and 4 Pt at 3.47 Å, where Ba had 10 O at 2.97 to 3.04 Å and 4 Pt at 3.45 Å. At a charge of 0, with one unpaired electron and 61% of the atoms' spin on one Pt, it has 10 O at 3.01 to 3.14 Å and 4 Pt at 3.43 to 3.49 Å, where Ba had 10 O at 2.97 to 3.04 Å and 4 Pt at 3.45 Å.", "With self-interaction taken out, the study in r²SCAN traps a hole 0.51 eV from the valence-band top, at a charge of 0. Methods can differ by half an eV or more on such a carrier, even on one structure.", "Much of the conduction-band bottom lies on La, whose 4f levels r²SCAN misplaces, so the defect's levels are less sure than usual."]}, "run_times": {"this_property": ["Our DFT code, r²SCAN single point (18 atoms, 36 k-points): 10 s on 4 vCPUs (AMD EPYC).", "Our DFT code, HSE06 single point with band energies (18 atoms, 36 k-points, bands at 4 k-points): 2.1 min on 16 vCPUs (AMD EPYC).", "Our DFT code, r²SCAN single point with band energies (18 atoms, 5×5×5 k-mesh, bands at 4 k-points): 15 s on 4 vCPUs (AMD EPYC).", "Our DFT code, r²SCAN DFPT Γ-point phonons, permittivity and Born charges with their ground state (18 atoms, 36 k-points, further k-points of its own for the field's response): 43 s on 16 vCPUs (AMD EPYC).", "pydefect, finite-size charge corrections, 16 runs: 2 to 3 s each on 4 vCPUs (AMD EPYC), summing to 43 s.", "Its runs, timed or not, include those on the perfect crystal, and the semilocal search for the defect's structures."]}}